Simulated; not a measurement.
{"formula": "CuInSe2", "space_group": "I-42d", "property": "surface energy and work function", "of": {"face": "(0 0 1)", "terminations": ["half a plane of CuIn, with 2 Se at 1.46 Å beneath it as cut", "half a plane of CuIn, with 2 Se at 1.46 Å beneath it as cut"]}, "method": {"name": "r²SCAN on a slab", "program": "dft", "known_error": "In our r²SCAN tests, work functions were 0.2 eV too low on average and up to 0.7 (37 faces of 16 crystals), and five elements' mean surface energies within 21% of measurement; compounds' are untested."}, "notes": ["The surface stress is rough: in our test on one face of a metal, it went from 0.8 to 1.9 N/m with the mesh and the thickness.", "The cut leaves half of one plane on each side, and a face that ends in a whole plane can have very different values. The measurements needn't be of this ending.", "The cut breaks 5.9 Cu–Se (2.42 Å) and 5.9 In–Se (2.62 Å) bonds per nm², for the two new faces together.", "The slab's two sides end in the same planes, but their atoms may lie differently, so its energy and stress are their means, and any pair of numbers has one for each.", "The slab is bare and stoichiometric. A learned potential (PET-OMat) chose its cut and starting positions, from which r²SCAN relaxed it, with its middle held. A reconstruction may have been missed, and no other thickness was tried.", "The remaining notes are on the crystal's structure and ground state.", "r²SCAN puts Cu's and Ag's filled d levels too high, so such a compound's gap is typically 0.6 to 1.1 eV too narrow, and can close."], "caution": "Some of these results are doubtful; see the notes after them.", "values": {"mean_surface_energy_J_per_m2": 0.68, "work_function_eV": [4.38, 5.0], "mean_tensile_surface_stress_averaged_over_directions_N_per_m": 0.6, "outer_atoms_move_out_from_slab_middle_A": [{"Cu": -1.23, "In": 0.37}, {"Cu": -1.22, "In": -1.12}]}, "measured": ["The measured ionisation energy is 5.65 eV, on the (011) face, by photoelectron spectroscopy, on a cleaved single crystal (quoted by Hinuma et al., Physical Review B, 2012).", "A measured value depends on the face, and on how clean and flat the surface was.", "Measured on CuInSe2 (chalcopyrite, I-42d): work function 5.2 eV."], "structure": {"cell": {"a": 5.803, "c": 11.672}, "sites": [["Cu", "4a", 0, 0, 0], ["In", "4b", 0, 0, 0.5], ["Se", "8d", 0.2203, 0.25, 0.125]], "relaxed_in": "r²SCAN", "starting_structure": "a measured one from the Crystallography Open Database", "slab": {"atoms": 48, "thickness_A": 17.5, "surface_cell": {"a": 8.21, "b": 8.21, "gamma": 90.0}}}, "ground_state": {"method": "r²SCAN", "program": "dft", "energy_above_hull_meV_per_atom": 0, "magnetic_order": "none"}, "notes_on_the_results": {"notes": ["Relaxing forms new Se–Se bonds of 2.49 Å.", "It moves In atoms by up to 1.6 Å, so the values are of a face that has rearranged, and may no longer end as it was cut.", "The slab has a gap of 0.17 eV, at whose middle the Fermi level is taken.", "Another cut of this face gives 0.73 J/m², as the mean of its two sides."]}, "run_times": {"this_property": ["The learned potential PET-OMat, screening and relaxations of candidate slabs, 3 runs (at most 112 atoms): from 48 s (1 face) to 4.5 min (13 faces) on 16 vCPUs (AMD EPYC), summing to 6.4 min.", "r²SCAN relaxation in a fixed cell, 4 runs (cell with vacuum): from 4.8 min (24 atoms, 42 k-points, 6 steps) to 64 min (48 atoms, 25 k-points, 7 steps) on 16 vCPUs, summing to 86 min.", "r²SCAN single point, 5 runs: from 50 s (16 atoms, 588 k-points) to 6.4 min (48 atoms, 49 k-points, cell with vacuum) on 16 vCPUs, summing to 17 min.", "r²SCAN single point, 3 runs (8 atoms): from 59 s (1,024 k-points) to 2.7 min (1,040 k-points) on 4 vCPUs (AMD EPYC), summing to 5.2 min.", "r²SCAN single point with band energies, 4 runs (cell with vacuum): from 1.8 min (24 atoms, 64 k-points, bands at 20 k-points) to 11 min (48 atoms, 49 k-points, bands at 20 k-points) on 16 vCPUs (AMD EPYC), summing to 19 min.", "Together these used 34 vCPU-hours.", "These runs were for 4 cuts of its faces together."]}}